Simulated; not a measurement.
{"series": "MoO2F2* → MoOF2* + O* on Mo(110)", "what_changes": "the layer that covers the face", "about": "These values are gathered from the members' own records, and the series may have further members that aren't given here. A pair of members is compared in the methods that have both. The methods disagree on it if two put it in opposite orders, each by more than any stated margin, and it's otherwise too close to tell if one is within that margin. Signs are counted likewise. A percentage is null where the mean size is within the margin. Agreement between methods doesn't show that they're right.", "quantities": [{"quantity": "the top above the free molecule, in eV", "methods_and_checks": ["Plane-wave PAW DFT. rev-vdW-DF2 made the structures and vibrations, from starts that learned potentials proposed, and r²SCAN+rVV10, optB88-vdW and RPBE are single points on those structures. optB88-vdW is close kin to rev-vdW-DF2, so their agreement shows little. RPBE has no dispersion, so it binds large fragments too weakly, to the slab and to each other. A star marks what is adsorbed. Energies are electronic, with no zero-point energy unless they say so. PET-MAD ran with D3 dispersion. A covered cell keeps its whole layer, and no barrier to getting through that is counted. Against 15 barriers of small molecules on Ru, Rh, Ir and NiAl, derived from measurements (three are those of functionals that match molecular beams, one of them RPBE), the mean absolute error was 0.41 eV (46% of the mean size) in rev-vdW-DF2, 0.50 (55%) in r²SCAN+rVV10, 0.35 (39%) in optB88-vdW and 0.16 (18%) in RPBE. On average rev-vdW-DF2 put the 7 from the gas 0.56 eV (77%) too low, the 5 splittings on the surface 0.29 eV (31%) too low and the 3 recombinations 0.28 eV (22%) too high. In rev-vdW-DF2, 29 differences between them of over 0.2 eV (0.87 on average) were 58% off, and 86% had the right sign. So rev-vdW-DF2 missed our pass mark (0.2 eV and 25%, with differences under 50% off and 85% right in sign). RPBE met it. Trends between faces are barely tested. No measured case had a halogen, a precursor or a large ligand, or was on Mo or a silicide. That check is of clean faces. Among spectators only two values were checked, water's binding among O on Ru and CO's barrier to burning among O on Rh (with 0.44 of a layer, against the measured 0.5), and the mean absolute error was 0.18 eV (20% of the mean size) in rev-vdW-DF2, 0.33 (37%) in r²SCAN+rVV10, 0.18 (21%) in optB88-vdW and 0.27 (30%) in RPBE. These are too few for a pass."], "members": [{"member": "none", "rev-vdW-DF2": -3.84, "r²SCAN+rVV10": -4.35, "optB88-vdW": -3.9, "RPBE": -2.32}, {"member": "C2H5*, 4 in the cell, or 3.6 a nm²", "note": "Its own record lists doubts. ", "rev-vdW-DF2": -3.63, "r²SCAN+rVV10": -4.18, "optB88-vdW": -3.75, "RPBE": -1.84}, {"member": "CH3*, 8 in the cell, or 7.1 a nm²", "note": "Its own record lists doubts.", "rev-vdW-DF2": -2.17, "r²SCAN+rVV10": -2.66, "optB88-vdW": -2.23, "RPBE": -0.03}, {"member": "CO*, 12 in the cell, or 10.7 a nm²", "note": "Its own record lists doubts. ", "rev-vdW-DF2": -1.3, "r²SCAN+rVV10": -1.9, "optB88-vdW": -1.13, "RPBE": 1.49}, {"member": "F*, 12 in the cell, or 10.7 a nm²", "note": "On the lowest proposed path DFT couldn't converge this step's saddle, so the barrier is only an estimate, which may be too high or too low. Its own record lists doubts. ", "rev-vdW-DF2": -2.82, "r²SCAN+rVV10": -3.39, "optB88-vdW": -2.84, "RPBE": -1.18}, {"member": "H*, 12 in the cell, or 10.7 a nm²", "note": "On the lowest proposed path DFT couldn't converge this step's saddle, so the barrier is only an estimate, which may be too high or too low. Its own record lists doubts.", "rev-vdW-DF2": -3.15, "r²SCAN+rVV10": -3.62, "optB88-vdW": -3.18, "RPBE": -1.65}, {"member": "NH*, 12 in the cell, or 10.7 a nm²", "note": "The saddle's mode hardly changes the reacting Mo–O distance, so it's mainly another motion, such as a turn, a slide or an approach to the slab. Its own record lists doubts. ", "r²SCAN+rVV10": -2.38, "optB88-vdW": -2.01, "RPBE": -0.13}, {"member": "O*, 12 in the cell, or 10.7 a nm²", "note": "Its own record lists doubts. ", "r²SCAN+rVV10": -2.01, "optB88-vdW": -1.59, "RPBE": 0.38}, {"member": "Si*, 12 in the cell, or 10.7 a nm²", "note": "Its own record lists doubts.", "r²SCAN+rVV10": -1.71, "optB88-vdW": -1.14, "RPBE": -0.01}, {"member": "Al*, 16 in the cell, or 14.3 a nm²", "note": "Its own record lists doubts.", "rev-vdW-DF2": -2.86, "r²SCAN+rVV10": -3.37, "optB88-vdW": -3.09, "RPBE": -1.46}, {"member": "Zn*, 16 in the cell, or 14.3 a nm²", "note": "Its own record lists doubts.", "rev-vdW-DF2": 0.37, "r²SCAN+rVV10": 0.02, "optB88-vdW": 0.2, "RPBE": 1.41}, {"member": "B*, 26 in the cell, or 23.2 a nm²", "note": "Its own record lists doubts.", "rev-vdW-DF2": -1.08, "r²SCAN+rVV10": -1.23, "optB88-vdW": -1.21, "RPBE": -0.09}]}]}